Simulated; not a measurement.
{"formula": "BaPd2O4", "space_group": "I4_1/a", "property": "Bader charges", "method": {"name": "r²SCAN, with Bader's analysis of the density", "program": "our DFT code", "known_error": "In our tests on over 100 crystals, our DFT code's and VASP's mean charges of an element differed by 0.01 e in the median, and by about 0.3 e at most, in perchlorates, where our DFT code's match a calculation with all the electrons."}, "notes": ["A Bader charge is not an oxidation state: in a salt it's usually smaller, and in an alloy it also counts how the atoms share the space.", "Our own script averages the atoms' charges, and gives any maximum of the density on a bond between two like atoms of a non-metal or metalloid to those atoms.", "Electrons between the atoms, as in an electride, count as an atom's unless the density has a maximum there.", "The remaining notes are on the crystal's structure and ground state.", "Without a U, r²SCAN can turn an insulating oxide or halide with moments into a metal.", "r²SCAN can give a metal moments that are too large, or that the real one lacks, and can choose the wrong order."], "values": {"mean_charges_e": {"Ba": 1.63, "Pd": 1.12, "O": -0.97}, "mean_basin_volumes_Å3": {"Ba": 22.7, "Pd": 14.8, "O": 12.4}}, "structure": {"origin_choice": 2, "cell": {"a": 6.293, "c": 10.314}, "sites": [["Ba", "4a", 0, 0.25, 0.125], ["Pd", "8d", 0, 0, 0.5], ["O", "16f", 0.148, 0.0128, 0.3313]], "relaxed_in": "r²SCAN", "starting_structure": "a calculated one from the Materials Project"}, "ground_state": {"method": "r²SCAN", "program": "our DFT code", "energy_above_hull_meV_per_atom": 76, "magnetic_order": "ferromagnetic"}, "run_times": {"this_property": ["Our DFT code, r²SCAN single point with Bader charges (14 atoms, 8×8×8 k-mesh, spin-polarised): 34 s on 16 vCPUs (AMD EPYC)."]}}